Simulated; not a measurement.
{"formula": "Ta2InC", "space_group": "P6_3/mmc", "property": "plasma frequency and Fermi velocity", "method": {"name": "r²SCAN", "program": "The DFT code and BoltzTraP2 26.3.1", "known_error": "In our tests on 28 metals, its plasma frequencies missed the measured ones by 13% in the median and were mostly too high, most of all in the magnets Fe and FeSn, at 1.7 and 2.6 times the measured."}, "notes": ["BoltzTraP2 interpolated the bands from 340 irreducible k-points. The sums over the Fermi surface are at 300 K, without spin–orbit coupling. The plasma frequency is Drude's, unscreened. All electrons are taken to have one mean free path λ, which isn't calculated. Correlations that make electrons heavier are left out."], "structure": {"cell": {"a": 3.15, "c": 14.448}, "sites": [["Ta", "4f", "1/3", "2/3", 0.5833], ["In", "2c", "1/3", "2/3", 0.25], ["C", "2a", 0, 0, 0]], "relaxed_in": "r²SCAN", "starting_structure": "a calculated one from the Alexandria database"}, "values": {"plasma_frequency_eV": 4.51, "rms_fermi_velocity_1e5_m_per_s": 5.51, "resistivity_times_mean_free_path_1e-16_ohm_m2": 14.6, "lowest_plasma_frequency_eV": 3.09, "highest_plasma_frequency_eV": 5.07, "resistivity_times_mean_free_path_along_best_axis_1e-16_ohm_m2": 11.9, "resistivity_times_mean_free_path_along_worst_axis_1e-16_ohm_m2": 26.4}, "ground_state": {"method": "r²SCAN", "program": "dft", "energy_above_hull_meV_per_atom": 59, "magnetic_order": "none"}, "notes_on_the_results": {"notes": ["The plasma frequency is 5.07 eV in the ab plane and 3.09 along c, with a root mean square of 4.51. On their own k-mesh, these sums have 0.40 states per eV and atom at the Fermi level.", "The resistivity times λ is 11.9 × 10⁻¹⁶ Ω m² in the ab plane and 26.4 along c, with a harmonic mean of 14.6."]}, "run_times": {"this_property": ["r²SCAN single point with band energies, 2 runs (8 atoms, 441 k-points): 25 s (bands at 81 k-points) and 34 s (bands at 144 k-points) on 4 vCPUs (Intel Xeon).", "r²SCAN single point with band energies, 3 runs (8 atoms, 441 k-points): from 8 s to 11 s (both of those: bands at 320 k-points) on 16 vCPUs (AMD EPYC), summing to 29 s.", "BoltzTraP2, band interpolation and Boltzmann transport, 3 runs (8 atoms, 6 bands): from 5 s (144 irreducible k-points) to 10 s (81 irreducible k-points) on 4 vCPUs (Intel Xeon), summing to 22 s.", "Together these used 13 vCPU-minutes."]}}